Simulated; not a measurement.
{"film": "amorphous In–Ga–Zn oxide (In:Ga:Zn = 4:1:1)", "defect": "one added H", "method": "Plane-wave PAW DFT in VASP 6.6.1, with the potentials In_d, Ga_d_GW, Zn, O and H, at 450 eV, in a periodic amorphous cell of about 72 metal atoms, made self-consistent at the one k-point (¼, ¼, ¼). Each run begins with a rough one in PBEsol, which in a charged cell gives a BRMIX warning, as it starts from neutral atoms. Every run is a single point at a structure that r²SCAN relaxed in our DFT code, in a cell that a learned potential had quenched. A defect's structure is a minimum from a search about one site. It needn't be the lowest there, nor its charge the stable one. The cell has one defect for about 100 O, and a uniform background cancels any charge. Its O are matched to the perfect film's by the least movement, which also names any vacant site, and a distance from the defect is from the nearest of that site and its H. r²SCAN and LAK are meta-GGAs, and HSE06 is a screened hybrid. A quadrupole coupling, as NMR sees it, is C_Q = eQV_zz/h, where V_zz is the largest principal value in size of the electric field gradient at the nucleus, with the atoms at rest and no spin. η is that tensor's asymmetry, from 0 to 1, and near 1 the sign of C_Q means little. Q is 2.85783 for ²H, −25.58 for ¹⁷O, 772 for ¹¹⁵In, 107 for ⁷¹Ga and 122 for ⁶⁷Zn, in mb (Pyykkö, Mol. Phys. 116, 1328, 2018), the last good to 8%. The cores are frozen, so their polarisation is left out. The atoms described are any H, any hydroxyl's O, the nearest metal to any H on metal and, where electrons are trapped, the nearby metal or pair of metals whose spheres gain most s electrons in r²SCAN. Beside an H, those must also match the metals that hold the electrons in our DFT code. If that leaves no O or no metal, the most changed one is added, which is that within 4 Å whose 1s level the defect moves most, up or down. In, Ga and Zn count as bonded to O within 2.65, 2.35 and 2.5 Å, and to H within 2.45, 2.2 and 2.25, and H to O within 1.3.", "film's_making": "The film is modelled by 7 cubic, periodic and stoichiometric cells of 174 atoms, with no surface and no hydrogen of their own. A learned potential cooled each from a melt, at 10 K/ps from 1,900 to 700 K, at no pressure. 1 more of this film's cells was dropped for beginning to crystallise. r²SCAN relaxed the cells to zero pressure, though a cube keeps a shear stress of about 1 GPa, and aged them: it put a vacancy (neutral, and +2) or a proton at each O, or a hydride beside each metal atom, relaxed, undid that and relaxed again, and kept any form that was over 0.04 eV lower with no O–O or metal–metal bond. A wider search can still find lower ones. A sputtered or ALD film isn't made so, and its structure may differ.", "known_errors": "Against PySCF's r²SCAN with all electrons in 11 small molecules, the gradients at In, Ga and Zn were on average 10 to 12% too small with the usual potentials, and 2 to 4% with semicore ones, which free the next s and p shells. With either they were about 4% too small at O, and 3% too large at H. In four cells of amorphous InGaZnO₄, semicore potentials raised In's by 10%, Ga's by 9% and Zn's by 4%. No value here is corrected for that. In five defects' cells with the usual potentials, a cutoff of 600 eV or four k-points moved an element's in r²SCAN by under 1% on average. No larger cell was tried, and no second code has repeated a film.", "lab_check": "Against seven measured couplings of Zn, Ga and O in crystalline oxides and hydroxides, r²SCAN's median miss was 20%, which misses our bar of 15%, LAK's 20% and HSE06's 18%. r²SCAN's were 20 to 26% too small at three Ga, 43% at the one Zn, and up to 17% too large at three O. With semicore potentials, which we tried afterwards, its median miss was 18%. We found none at In or H, or in a film.", "series": "Quadrupole couplings: added H atoms in amorphous In–Ga–Zn oxide (In:Ga:Zn = 4:1:1)", "cell": {"name": "cell 4, site 160", "atoms_with_no_defect": "In48 Ga12 Zn12 O102", "side_Å": 13.05, "film's_density_g/cm³": 6.37}, "charge": "+1", "hydrogen_is": "a hydroxyl", "atoms_within_4_Å_of_the_defect_or_described_below,_by_their_numbers_in_this_cell,_xyz_in_Å": "H 174: 0.00 0.00 0.00; O 114: 0.88 0.11 0.41; O 160: -1.71 -0.16 0.13; In 26: 0.16 1.64 1.80; O 150: 0.10 -1.31 -2.28; In 6: -1.87 -1.14 -1.68; In 34: 1.53 -2.15 -0.96; In 20: 2.65 1.10 -0.45; Ga 57: -2.26 -0.62 1.85; O 101: -1.43 2.65 0.74; O 123: 0.25 -3.12 0.30; O 135: -1.13 0.31 3.06; O 119: 2.78 -0.64 -1.83; In 41: -3.12 1.45 -0.23; O 157: 1.84 1.93 -2.22; O 81: 1.87 2.86 0.59; In 3: 1.38 0.08 -3.26; O 162: -2.61 0.83 -2.30; O 118: 1.85 1.53 2.96; O 97: 3.74 -0.02 0.92; O 90: -2.24 -2.41 2.03", "nuclei": [{"nucleus": "²H of atom 174", "is": "a hydroxyl's H", "neighbours_(and_how_many_O_each_metal_has)": "nearest O at 0.983 and 1.72 Å; its O has In at 2.19 Å (6 O), In at 2.20 Å (6 O)", "C_Q_MHz": {"r²SCAN": 0.24, "LAK": 0.239, "HSE06": 0.242}, "η": {"r²SCAN": 0.09, "LAK": 0.09, "HSE06": 0.08}}, {"nucleus": "¹⁷O of atom 114", "is": "a hydroxyl's O", "neighbours_(and_how_many_O_each_metal_has)": "In at 2.19 Å (6 O), In at 2.20 Å (6 O); H at 0.983 Å", "from_the_defect_Å": 0.98, "in_the_perfect_film": "In at 2.05 Å (6 O), In at 2.11 Å (6 O), In at 2.15 Å (6 O)", "moved_from_there_Å": 0.34, "in_the_perfect_film_in_r²SCAN": {"C_Q_MHz": 5.43, "η": 0.96}, "C_Q_MHz": {"r²SCAN": 4.76, "LAK": -4.79, "HSE06": 4.93}, "η": {"r²SCAN": 0.93, "LAK": 0.91, "HSE06": 0.88}}, {"nucleus": "¹¹⁵In of atom 20", "is": "the most changed metal within 4 Å", "neighbours": "O at 2.08, 2.12, 2.18, 2.20, 2.23 and 2.37 Å; nearest metal Zn at 3.15 Å", "from_the_defect_Å": 2.9, "in_the_perfect_film": "O at 2.09, 2.11, 2.13, 2.17, 2.27 and 2.34 Å; nearest metal Zn at 3.12 Å", "moved_from_there_Å": 0.09, "in_the_perfect_film_in_r²SCAN": {"C_Q_MHz": -163, "η": 0.39}, "C_Q_MHz": {"r²SCAN": -221, "LAK": -221, "HSE06": -234}, "η": {"r²SCAN": 0.78, "LAK": 0.78, "HSE06": 0.78}}], "other_atoms_within_4_Å": {"columns": "the atom (and its neighbours), its distance from the defect in Å, C_Q in MHz in the perfect film in r²SCAN, the same here in r²SCAN, LAK and HSE06, and η here in r²SCAN", "rows": ["O 160 (In2Ga, was In3Ga) 1.72 -3.24 -3.26 -3.05 -3.41 0.60", "In 26 (6 O) 2.44 236 -219 -220 -230 0.74", "O 150 (In4) 2.63 -2.06 -1.68 -1.53 -1.79 0.59", "In 6 (5 O) 2.76 -190 -200 -198 -211 0.60", "In 34 (5 O, was 6 O) 2.81 208 360 357 376 0.06", "Ga 57 (4 O) 2.99 -18.9 -18.1 -18.1 -18.9 0.48", "O 101 (In3Ga) 3.10 2.35 2.51 2.34 2.67 0.93", "O 123 (In2Ga) 3.14 4.88 5.24 4.93 5.49 0.36", "O 135 (In3Ga) 3.28 2.29 2.48 2.32 2.60 0.73", "O 119 (In3Zn) 3.39 2.26 -2.32 -2.23 -2.33 0.81", "In 41 (6 O) 3.45 -171 -143 -141 -151 0.33", "O 157 (In3) 3.47 -3.66 3.59 3.36 3.75 0.89", "O 81 (In4) 3.47 -2.18 -1.87 -1.72 -2.03 0.74", "In 3 (6 O) 3.54 219 226 223 236 0.88", "O 162 (In2GaZn) 3.58 -2.29 -2.42 -2.29 -2.52 0.63", "O 118 (In3) 3.81 6.07 5.38 4.96 5.64 0.54", "O 97 (In2Ga) 3.85 5.93 5.93 5.53 6.18 0.21", "O 90 (In2Ga) 3.86 4.95 5.11 4.81 5.27 0.58"]}, "run_times": ["r²SCAN ground state, with core levels and field gradients, in VASP, 2 runs (174 to 175 atoms): 749 to 846 s each on 16 vCPUs (AMD EPYC).", "LAK ground state, with core levels and field gradients, in VASP (175 atoms): 603 s on 16 vCPUs (Intel Xeon).", "HSE06 ground state, with core levels and field gradients, in VASP (175 atoms): 3,050 s on 16 vCPUs (Intel Xeon)."]}